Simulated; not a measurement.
{"formula": "Ni8GaSb2", "space_group": "C2/m", "property": "plasma frequency and Fermi velocity", "method": {"name": "r²SCAN", "program": "The DFT code and BoltzTraP2 26.3.1", "known_error": "In our tests on 28 metals, its plasma frequencies missed the measured ones by 13% in the median and were mostly too high, most of all in the magnets Fe and FeSn, at 1.7 and 2.6 times the measured."}, "notes": ["BoltzTraP2 interpolated the bands from 10410 irreducible k-points. The sums over the Fermi surface are at 300 K, without spin–orbit coupling. The plasma frequency is Drude's, unscreened. All electrons are taken to have one mean free path λ, which isn't calculated. Correlations that make electrons heavier are left out."], "structure": {"cell": {"a": 13.701, "b": 3.736, "c": 5.814, "beta": 110.7}, "sites": [["Ni", "4i", 0.0786, 0, 0.4471], ["Ni", "4i", 0.1655, 0, 0.92], ["Ni", "4i", 0.3565, 0, 0.7986], ["Ni", "4i", 0.468, 0, 0.2596], ["Ga", "2a", 0, 0, 0], ["Sb", "4i", 0.2989, 0, 0.3341]], "relaxed_in": "r²SCAN", "starting_structure": "a calculated one from the Alexandria database"}, "values": {"plasma_frequency_eV": 3.74, "rms_fermi_velocity_1e5_m_per_s": 3.06, "resistivity_times_mean_free_path_1e-16_ohm_m2": 11.6, "lowest_plasma_frequency_eV": 3.45, "highest_plasma_frequency_eV": 4.02, "resistivity_times_mean_free_path_along_best_axis_1e-16_ohm_m2": 10.6, "resistivity_times_mean_free_path_along_worst_axis_1e-16_ohm_m2": 13.5}, "ground_state": {"method": "r²SCAN", "program": "dft", "energy_above_hull_meV_per_atom": 105, "magnetic_order": "none"}, "notes_on_the_results": {"notes": ["The plasma frequency is 4.02 eV at 8° from the normal to the ab plane, 3.73 along b and 3.45 at 8° from a, with a root mean square of 3.74. On their own k-mesh, these sums have 0.72 states per eV and atom at the Fermi level.", "The resistivity times λ is 10.6 × 10⁻¹⁶ Ω m² at 8° from the normal to the ab plane, 11.0 along b and 13.5 at 8° from a, with a harmonic mean of 11.6."]}, "run_times": {"this_property": ["r²SCAN single point with band energies, 23 runs (11 atoms, 405 k-points): from 10 s (bands at 414 k-points) to 45 s (bands at 320 k-points) on 16 vCPUs, summing to 8.6 min.", "BoltzTraP2, band interpolation and Boltzmann transport, 4 runs (11 atoms, 8 bands): from 8 s (153 irreducible k-points) to 52 s (3,128 irreducible k-points) on 4 vCPUs (Intel Xeon), summing to 81 s.", "BoltzTraP2, band interpolation and Boltzmann transport (11 atoms, 8 bands, 10,410 irreducible k-points): 6.0 min on 32 vCPUs (AMD EPYC).", "Together these used 5.6 vCPU-hours."]}}